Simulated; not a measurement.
{"formula": "LaMoO4F", "space_group": "C2/m", "property": "effective masses", "method": {"name": "r²SCAN without spin–orbit coupling or phonons, as the bare bands' conductivity masses, averaged over each edge's carriers at 300 K", "program": "The DFT code and BoltzTraP2 26.3.1", "known_error": "We have no test on bands as narrow as its holes', whose masses depend strongly on the functional, and whose real carriers often hop as small polarons, while in our tests the electrons' masses of 12 semiconductors were 8% off HSE06's."}, "notes": ["A carrier's mass is the harmonic mean over directions.", "The distance to the next band is the least at one k-point, among the states within 0.1 eV of the edge.", "A density-of-states mass gives the effective density of states at 300 K, and can lie under the conductivity mass where a band isn't parabolic.", "Values are capped at 50 mₑ. A heavier mass is only rough, and the interpolation's noise can make it far too light.", "Coordinates of k are in the reciprocal axes of the conventional cell.", "The remaining notes are on the crystal's structure and ground state.", "In a wide-gap oxide of Ti, V, Nb, Ta, Mo or W, the gap in r²SCAN is typically 0 to 15% below the measured edge of absorption, by our tests."], "structure": {"cell": {"a": 9.975, "b": 7.667, "c": 7.151, "beta": 107.74}, "sites": [["La", "4i", 0.2054, 0, 0.1101], ["Mo", "4i", 0.3501, 0, 0.7249], ["O", "4i", 0.2674, 0, 0.4719], ["O", "4i", 0.4671, 0, 0.2251], ["O", "8j", 0.2033, 0.3195, 0.157], ["F", "4i", 0.013, 0, 0.8248]], "relaxed_in": "r²SCAN", "starting_structure": "a calculated one from the Alexandria database"}, "values": {"electron_mass_mₑ": 1.7, "electron_masses_by_direction_mₑ": {"at 14° from a": 1.5, "along b": 1.6, "at 14° from the normal to the ab plane": 2.0}, "electron_density_of_states_mass_mₑ": 1.6, "effective_density_of_conduction_states_at_300_K_per_cm3": 5.1e+19, "conduction_bottom_at": "zone-boundary point k = (0, 0, 0.5)", "distance_to_the_next_conduction_band_eV": 0.25, "hole_mass_mₑ": 22, "hole_masses_by_direction_mₑ": {"at 5° from [101]": 12, "at 14° from [10−1]": 22, "along b": "over 50"}, "hole_density_of_states_mass_mₑ": 15, "effective_density_of_valence_states_at_300_K_per_cm3": 1.5e+21, "valence_top_at": "Γ", "distance_to_the_next_valence_band_eV": 0.11}, "ground_state": {"method": "r²SCAN", "program": "dft", "energy_above_hull_meV_per_atom": 29, "magnetic_order": "none"}, "notes_on_the_results": {"notes": ["Holes, whose edge lies at Γ: 11.8 mₑ at 5° from [101], 22.0 at 14° from [10−1] and 120 along b, with a harmonic mean of 21.6. Their density-of-states mass, with all bands and valleys, is 15.4 mₑ. At the edge's own wavevector, the next band lies 0.24 eV lower. Among the states within 0.1 eV of the edge, that vertical distance falls to about 0.11 eV.", "The remaining notes are on the crystal's structure and ground state.", "Another structure of this formula, one built by analogy with a form of SmMoO₄F, in space group P2_1/c, lies 19 meV per atom below the crystal."]}, "run_times": {"this_property": ["r²SCAN single point with band energies, 4 runs (14 atoms, 45 k-points): from 9 s (bands at 70 k-points) to 25 s (bands at 320 k-points) on 16 vCPUs, summing to 74 s.", "BoltzTraP2, band interpolation and Boltzmann transport (14 atoms, 8 bands, 203 irreducible k-points): 3 s on 4 vCPUs (AMD EPYC).", "Together these used 20 vCPU-minutes."]}}